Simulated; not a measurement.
{"formula": "UIrSi3", "space_group": "I4mm", "property": "plasma frequency and Fermi velocity", "method": {"name": "r²SCAN", "program": "The DFT code and BoltzTraP2 26.3.1", "known_error": "In our tests on 28 metals, its plasma frequencies missed the measured ones by 13% in the median and were mostly too high, most of all in the magnets Fe and FeSn, at 1.7 and 2.6 times the measured."}, "notes": ["BoltzTraP2 interpolated the bands from 2664 irreducible k-points. The sums over the Fermi surface are at 300 K, without spin–orbit coupling, averaged over magnetic domains. The plasma frequency is Drude's, unscreened. All electrons are taken to have one mean free path λ, which isn't calculated. Correlations that make electrons heavier are left out.", "In reality an actinide's 5f bands are much changed by spin–orbit coupling and by correlation, which are left out, so these figures are only a rough guide wherever those bands reach the Fermi level.", "These are the figures of the magnetic order that is given, and can change much with that order.", "The remaining notes are on the crystal's structure and ground state.", "A partly filled 5f shell has several states in r²SCAN, and a calculation can end in one that is up to 0.1 eV per atom above the lowest, with another gap and another ranking of the magnetic orders. In our tests, r²SCAN's volumes for metals with moments on uranium ran from 4% too small to 7% too large.", "DFT can miss strong correlation in the 5f bands of uranium, so the real states at the Fermi level may be quite different.", "r²SCAN can give a metal moments that are too large, or that the real one lacks, and can choose the wrong order."], "caution": "The crystal's structure or ground state is in some doubt; see the notes after the results.", "values": {"plasma_frequency_eV": 2.21, "rms_fermi_velocity_1e5_m_per_s": 3.0, "resistivity_times_mean_free_path_1e-16_ohm_m2": 32.5, "lowest_plasma_frequency_eV": 2.11, "highest_plasma_frequency_eV": 2.41, "resistivity_times_mean_free_path_along_best_axis_1e-16_ohm_m2": 30.8, "resistivity_times_mean_free_path_along_worst_axis_1e-16_ohm_m2": 33.5}, "structure": {"cell": {"a": 4.18, "c": 9.813}, "sites": [["U", "2a", 0, 0, 0], ["Ir", "2a", 0, 0, 0.3444], ["Si", "2a", 0, 0, 0.5837], ["Si", "4b", 0, 0.5, 0.2321]], "relaxed_in": "r²SCAN", "starting_structure": "a calculated one from the Materials Project"}, "ground_state": {"method": "r²SCAN", "program": "dft", "energy_above_hull_meV_per_atom": 0, "magnetic_order": "antiferromagnetic"}, "notes_on_the_results": {"notes": ["The plasma frequency is 2.11 eV in the ab plane and 2.41 along c, with a root mean square of 2.21. On their own k-mesh, these sums have 0.36 states per eV and atom at the Fermi level.", "The resistivity times λ is 33.5 × 10⁻¹⁶ Ω m² in the ab plane and 30.8 along c, with a harmonic mean of 32.5.", "The remaining notes are on the crystal's structure and ground state.", "The ground state's moments on uranium are the spins alone, without the orbital moments that spin–orbit coupling brings. The real moments on uranium, and their order, may be quite different, and in many such metals they vanish.", "In its magnetic order, a distortion strains the crystal by up to 0.3% and shifts atoms by up to 0.02 Å, which is averaged out in the structure that is given.", "Spin–orbit coupling takes the ground state's density of states at the Fermi level from 0.36 to 0.44 per eV per atom."]}, "run_times": {"this_property": ["r²SCAN single point with band energies, 11 runs (10 atoms, 576 k-points, spin-polarised): from 2.0 min (bands at 134 k-points) to 3.9 min (bands at 666 k-points) on 16 vCPUs (AMD EPYC), summing to 32 min.", "BoltzTraP2, band interpolation and Boltzmann transport, 4 runs (10 atoms, 14 bands): from 5 s (134 irreducible k-points) to 40 s (2,664 irreducible k-points) on 4 vCPUs, summing to 61 s.", "Together these used 8.6 vCPU-hours."]}}